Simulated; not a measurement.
{"formula": "C9H9CrNO7", "space_group": "Cc", "property": "electric field gradients and quadrupole couplings", "method": {"name": "r²SCAN+rVV10", "program": "dft", "known_error": "In our tests on 74 crystals, 83 quadrupole couplings of various elements lay typically 10% from the measured ones, and within 25% four times in five, though small ones can be far off."}, "notes": ["The gradients are for atoms at rest. Vzz is the tensor's principal value of largest size. A coupling is the size of eQVzz/h, for the isotope's tabulated quadrupole moment Q (Stone, IAEA, INDC(NDS)-0833, 2021). A site's number counts its element's sites in the structure's order.", "Our tests had no ²H, and no ¹⁴N in a molecule. Where water or a CH₃, NH₃ or NH₄ group turns, a measured coupling is an average, and can be far smaller.", "The remaining notes are on the crystal's structure and ground state.", "In a crystal of molecules, the gap in r²SCAN+rVV10 was typically 35 to 45% narrower than by G₀W₀ in our tests."], "caution": "Some of these results are doubtful; see the notes after them.", "structure": {"cell": {"a": 12.717, "b": 15.052, "c": 6.683, "beta": 115.96}, "sites": [["N", "4a", -0.0022, 0.088, 0.0001], ["H", "4a", 0.0252, 0.3888, 0.7869], ["H", "4a", 0.022, 0.036, 0.1087], ["H", "4a", 0.053, 0.4111, 0.5556], ["H", "4a", 0.0864, 0.1909, 0.9245], ["H", "4a", 0.1498, 0.1569, 0.2055], ["H", "4a", 0.3374, 0.0717, 0.813], ["H", "4a", 0.3842, -0.0027, 0.0413], ["H", "4a", 0.4631, 0.439, 0.3453], ["H", "4a", 0.478, 0.187, 0.0608], ["Cr", "4a", 0.3636, 0.3342, 0.5403], ["C", "4a", 0.106, 0.1334, 0.0345], ["C", "4a", 0.1879, 0.0746, 0.9852], ["C", "4a", 0.2512, 0.2666, 0.5697], ["C", "4a", 0.2688, 0.4354, 0.4933], ["C", "4a", 0.2904, 0.3158, 0.2276], ["C", "4a", 0.3758, 0.0673, 0.9945], ["C", "4a", 0.4284, 0.3616, 0.8441], ["C", "4a", 0.4518, 0.228, 0.5957], ["C", "4a", 0.4895, 0.1168, 0.1067], ["O", "4a", 0.1591, 0.0055, 0.8811], ["O", "4a", 0.1817, 0.2217, 0.5869], ["O", "4a", 0.2078, 0.4948, 0.4707], ["O", "4a", 0.2409, 0.3073, 0.0387], ["O", "4a", 0.2941, 0.1094, 0.0641], ["O", "4a", 0.4602, 0.3803, 0.0287], ["O", "4a", 0.4997, 0.1609, 0.634]], "relaxed_in": "r²SCAN+rVV10", "starting_structure": "a measured one from the Crystallography Open Database"}, "values": {"sites": {"N": {"Vzz_1e21_V_per_m2": -5.57, "asymmetry": 0.55, "Vzz_axis": "at 61° to the line to its nearest atom, an H", "isotope": "14N", "quadrupole_coupling_size_MHz": 2.75, "highest_NQR_line_MHz": 2.44}, "H1": {"Vzz_1e21_V_per_m2": 2.82, "asymmetry": 0.03, "isotope": "2H", "quadrupole_coupling_size_MHz": 0.195, "highest_NQR_line_MHz": 0.148}, "H2": {"Vzz_1e21_V_per_m2": 3.28, "asymmetry": 0.08, "isotope": "2H", "quadrupole_coupling_size_MHz": 0.227, "highest_NQR_line_MHz": 0.174}, "H3": {"Vzz_1e21_V_per_m2": 2.83, "asymmetry": 0.03, "isotope": "2H", "quadrupole_coupling_size_MHz": 0.196, "highest_NQR_line_MHz": 0.148}, "H4": {"Vzz_1e21_V_per_m2": 2.69, "asymmetry": 0.06, "isotope": "2H", "quadrupole_coupling_size_MHz": 0.186, "highest_NQR_line_MHz": 0.142}, "H5": {"Vzz_1e21_V_per_m2": 2.73, "asymmetry": 0.07, "isotope": "2H", "quadrupole_coupling_size_MHz": 0.189, "highest_NQR_line_MHz": 0.145}, "H6": {"Vzz_1e21_V_per_m2": 2.68, "asymmetry": 0.08, "isotope": "2H", "quadrupole_coupling_size_MHz": 0.185, "highest_NQR_line_MHz": 0.142}, "H7": {"Vzz_1e21_V_per_m2": 2.7, "asymmetry": 0.08, "isotope": "2H", "quadrupole_coupling_size_MHz": 0.187, "highest_NQR_line_MHz": 0.144}, "H8": {"Vzz_1e21_V_per_m2": 3.57, "asymmetry": 0.09, "isotope": "2H", "quadrupole_coupling_size_MHz": 0.247, "highest_NQR_line_MHz": 0.19}, "H9": {"Vzz_1e21_V_per_m2": 2.82, "asymmetry": 0.03, "isotope": "2H", "quadrupole_coupling_size_MHz": 0.195, "highest_NQR_line_MHz": 0.147}, "Cr": {"Vzz_1e21_V_per_m2": 3.75, "asymmetry": 0.09, "isotope": "53Cr", "quadrupole_coupling_size_MHz": 13.6, "highest_NQR_line_MHz": 6.82}, "C1": {"Vzz_1e21_V_per_m2": 2.52, "asymmetry": 0.48}, "C2": {"Vzz_1e21_V_per_m2": 3.72, "asymmetry": 0.92}, "C3": {"Vzz_1e21_V_per_m2": -6.34, "asymmetry": 0.01}, "C4": {"Vzz_1e21_V_per_m2": -6.86, "asymmetry": 0.07}, "C5": {"Vzz_1e21_V_per_m2": -7.07, "asymmetry": 0.04}, "C6": {"Vzz_1e21_V_per_m2": 5.1, "asymmetry": 0.04}, "C7": {"Vzz_1e21_V_per_m2": -6.85, "asymmetry": 0.07}, "C8": {"Vzz_1e21_V_per_m2": -7.01, "asymmetry": 0.04}, "C9": {"Vzz_1e21_V_per_m2": 0.83, "asymmetry": 0.33}, "O1": {"Vzz_1e21_V_per_m2": -14.2, "asymmetry": 0.07, "isotope": "17O", "quadrupole_coupling_size_MHz": 8.77, "highest_NQR_line_MHz": 2.63}, "O2": {"Vzz_1e21_V_per_m2": 0.178, "asymmetry": 0.95, "isotope": "17O", "quadrupole_coupling_size_MHz": 0.11, "highest_NQR_line_MHz": 0.029}, "O3": {"Vzz_1e21_V_per_m2": -1.69, "asymmetry": 0.16, "isotope": "17O", "quadrupole_coupling_size_MHz": 1.04, "highest_NQR_line_MHz": 0.312}, "O4": {"Vzz_1e21_V_per_m2": -2.07, "asymmetry": 0.19, "isotope": "17O", "quadrupole_coupling_size_MHz": 1.28, "highest_NQR_line_MHz": 0.382}, "O5": {"Vzz_1e21_V_per_m2": 15.0, "asymmetry": 0.38, "isotope": "17O", "quadrupole_coupling_size_MHz": 9.28, "highest_NQR_line_MHz": 2.71}, "O6": {"Vzz_1e21_V_per_m2": 0.78, "asymmetry": 0.8, "isotope": "17O", "quadrupole_coupling_size_MHz": 0.48, "highest_NQR_line_MHz": 0.131}, "O7": {"Vzz_1e21_V_per_m2": -1.65, "asymmetry": 0.06, "isotope": "17O", "quadrupole_coupling_size_MHz": 1.02, "highest_NQR_line_MHz": 0.306}}}, "ground_state": {"method": "r²SCAN+rVV10", "program": "dft", "energy_above_hull_meV_per_atom": 318, "magnetic_order": "none"}, "notes_on_the_results": {"notes": ["By Löwdin's projections, N's p orbital along the axis of Vzz holds 1.61 electrons, and the two across it 1.28 each on average. These counts move charge from anions to cations, so they compare only between sites with like neighbours, and to about 0.03 electron. In our tests such counts followed large changes of a gradient, but not always those of about 10%.", "Where the asymmetry is near 1, Vzz's sign and axis say little.", "The remaining notes are on the crystal's structure and ground state.", "Its volume ends 6% smaller than in the measured structure from which it began. The calculation leaves out thermal and zero-point expansion."]}, "run_times": {"this_property": ["r²SCAN+rVV10 single point with electric field gradients (54 atoms, 72 k-points): 33 s on 16 vCPUs (AMD EPYC).", "r²SCAN+rVV10 single point (54 atoms, 72 k-points): 40 s on 16 vCPUs (AMD EPYC).", "Together these used 19 vCPU-minutes."]}}